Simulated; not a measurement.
{"formula": "RhPt2Zn3", "space_group": "P4/mmm", "property": "plasma frequency and Fermi velocity", "method": {"name": "r²SCAN", "program": "The DFT code and BoltzTraP2 26.3.1", "known_error": "In our tests on 28 metals, its plasma frequencies missed the measured ones by 13% in the median and were mostly too high, most of all in the magnets Fe and FeSn, at 1.7 and 2.6 times the measured."}, "notes": ["BoltzTraP2 interpolated the bands from 234 irreducible k-points. The sums over the Fermi surface are at 300 K, without spin–orbit coupling. The plasma frequency is Drude's, unscreened. All electrons are taken to have one mean free path λ, which isn't calculated. Correlations that make electrons heavier are left out."], "values": {"plasma_frequency_eV": 5.26, "rms_fermi_velocity_1e5_m_per_s": 8.52, "resistivity_times_mean_free_path_1e-16_ohm_m2": 16.7, "lowest_plasma_frequency_eV": 4.95, "highest_plasma_frequency_eV": 5.42, "resistivity_times_mean_free_path_along_best_axis_1e-16_ohm_m2": 15.0, "resistivity_times_mean_free_path_along_worst_axis_1e-16_ohm_m2": 21.5}, "structure": {"cell": {"a": 3.033, "c": 8.997}, "sites": [["Rh", "1a", 0, 0, 0], ["Pt", "2g", 0, 0, 0.3313], ["Zn", "1d", 0.5, 0.5, 0.5], ["Zn", "2h", 0.5, 0.5, 0.1584]], "relaxed_in": "r²SCAN", "starting_structure": "a calculated one from the Alexandria database"}, "ground_state": {"method": "r²SCAN", "program": "dft", "energy_above_hull_meV_per_atom": 22, "magnetic_order": "none"}, "notes_on_the_results": {"notes": ["The plasma frequency is 5.42 eV in the ab plane and 4.95 along c, with a root mean square of 5.26. On their own k-mesh, these sums have 0.20 states per eV and atom at the Fermi level.", "The resistivity times λ is 15.0 × 10⁻¹⁶ Ω m² in the ab plane and 21.5 along c, with a harmonic mean of 16.7."]}, "run_times": {"this_property": ["r²SCAN single point with band energies, 3 runs (6 atoms, 486 k-points): from 11 s (bands at 98 k-points) to 25 s (bands at 320 k-points) on 4 vCPUs (AMD EPYC), summing to 53 s.", "BoltzTraP2, band interpolation and Boltzmann transport, 2 runs (6 atoms, 7 bands): 11 s (98 irreducible k-points) and 11 s (234 irreducible k-points) on 4 vCPUs (AMD EPYC).", "Together these used 5.0 vCPU-minutes."]}}